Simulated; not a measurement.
{"formula": "Pd3PtSe8", "space_group": "R-3m", "property": "band gap", "method": {"name": "HSE06, without phonons or spin–orbit coupling, but for the values that name the coupling", "program": "dft", "known_error": "In our tests HSE06 closed several narrow gaps, of up to 0.3 eV, and an optical one of 0.75 eV. A zero can also be false where the real crystal has a lower symmetry."}, "notes": ["The calculation keeps the crystal's symmetry, so it could miss a gap that needs orbitals or charges to order, or atoms to pair."], "structure": {"cell": {"a": 7.365, "c": 16.943}, "sites": [["Pd", "9d", 0.5, 0, 0.5], ["Pt", "3b", 0, 0, 0.5], ["Se", "6c", 0, 0, 0.2451], ["Se", "18h", 0.1661, 0.8339, 0.5785]], "relaxed_in": "r²SCAN+rVV10", "starting_structure": "a calculated one from the Alexandria database"}, "values": {"band_gap_eV": 0.0, "band_gap_with_spin_orbit_eV": 0.0}, "ground_state": {"method": "r²SCAN+rVV10", "program": "dft", "energy_above_hull_meV_per_atom": 32, "band_gap_eV": 0.0, "band_gap_with_spin_orbit_eV": 0.0, "magnetic_order": "none"}, "notes_on_the_results": {"notes": ["The valence and conduction bands overlap, by at least 0.18 eV.", "When HSE06 is made self-consistent with spin–orbit coupling, any gap is still under 0.05 eV.", "The remaining notes are on the crystal's structure and ground state.", "The crystal's relaxation began in space group C2/m with 12 atoms in the primitive cell, and ended within 0.03 Å of the higher symmetry of space group R-3m."]}, "run_times": {"this_property": ["HSE06 single point with band energies (12 atoms, 60 k-points, bands at 4 k-points): 53 s on 16 vCPUs (AMD EPYC).", "HSE06 single point (12 atoms, 60 k-points): 28 s on 16 vCPUs (AMD EPYC).", "HSE06+SOC single point with band energies (12 atoms, 60 k-points, bands at 3 k-points): 11 min on 32 vCPUs (Intel Xeon).", "Together these used 6.1 vCPU-hours."]}}